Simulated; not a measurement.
{"formula": "EuOs4Sb12", "space_group": "Im-3", "property": "relaxed structure and ground state", "method": {"name": "PBEsol", "program": "dft", "in_general": "The crystal is relaxed with density functional theory in a plane-wave PAW code, using PBEsol, a GGA functional, with spin. DFT starts from a learned potential's guess (PET-MAD or PET-OMat) where that lies near the starting structure, and from the starting structure too where the guess goes far. A few collinear magnetic orders are tried wherever a moment survives, and the relaxation keeps the starting symmetry unless such an order lowers it. All this is at 0 K, for perfectly ordered crystals, without zero-point energy, spin–orbit coupling, a Hubbard U or long-range dispersion forces.", "caveats": ["PBEsol puts Eu's filled 4f levels too high, which narrows the gap of a compound of divalent Eu or closes it, and its volume can be 10% too small."]}, "notes": ["PBEsol puts Eu's filled 4f levels too high, which narrows the gap of a compound of divalent Eu or closes it, and its volume can be 10% too small."], "values": {"volume_Å3_per_atom": 23.74, "density_g_per_cm3": 9.77, "formation_energy_eV_per_atom": -0.159, "band_gap_eV": 0.0, "magnetic_order": "ferromagnetic", "net_spin_moment_μB_per_formula_unit": 6.18, "largest_atomic_spin_moment_μB": 6.78}, "structure": {"cell": {"a": 9.311}, "sites": [["Eu", "2a", 0, 0, 0], ["Os", "8c", 0.25, 0.25, 0.25], ["Sb", "24g", 0, 0.1571, 0.3405]], "relaxed_in": "PBEsol", "starting_structure": "a calculated one from the Materials Project", "before_relaxation": {"space_group": "Im-3", "cell": {"a": 9.659}, "sites": [["Eu", "2a", 0, 0, 0], ["Os", "8c", 0.25, 0.25, 0.25], ["Sb", "24g", 0, 0.1569, 0.3396]]}}, "notes_on_the_results": {"notes": ["Relaxed EuOs₄Sb₁₂: space group Im-3, 17 atoms in the primitive cell, 23.74 Å³ per atom, 9.77 g/cm³", "Neighbours: Eu has 12 Sb at 3.49 Å [distorted icosahedron]. Os has 6 Sb at 2.62 Å [octahedron, angles 84 to 96°]. Sb has 2 Os at 2.62 Å (125° apart), 2 Sb at 2.93 and 2.97 Å and 1 Eu at 3.49 Å.", "Formation energy: −0.159 eV per atom, from bcc Eu (space group Im-3m, antiferromagnetic in PBEsol), hcp Os (space group P6_3/mmc) and rhombohedral Sb (space group R-3m).", "Magnetism: ferromagnetic, with a net moment of 6.18 μB per formula unit (μ₀M = 0.178 T). The moments within atomic spheres, whose radii are about 0.4 of each atom's shortest bond and so grow with it, are Eu 6.78, Os −0.07 μB.", "This is the lowest state found from four collinear starts. On the structure relaxed from parallel spins, rougher runs with fewer k-points give the states these energies in meV per Eu, by the share of Eu–Eu pairs that are opposed: parallel, 0; all at 8.06 Å, +8.5; 3/4 at 8.06 Å, +10.6; half at 8.06 Å, +10.7. With the full k-points, and relaxed only where that promised a gain, the best other state lies 6.8 meV per Eu higher.", "Band gap (PBEsol): none, so it is a metal. The density of states at the Fermi level, averaged over about 0.1 eV, is 0.87 per eV per atom. Its spin polarisation is 25%, in favour of the majority spin."]}, "run_times": {"this_calculation": ["PBEsol single point, 5 runs (17 atoms, spin-polarised): from 10 s (3×3×3 k-mesh) to 35 s (6×6×6 k-mesh) on 4 vCPUs (Intel Xeon), summing to 1.7 min.", "PBEsol single point, 4 runs (spin-polarised): from 15 s (34 atoms, 54 k-points, light settings) to 1.7 min (68 atoms, 32 k-points, light settings) on 16 vCPUs, summing to 3.2 min.", "PBEsol relaxation (17 atoms, 5×5×5 k-mesh, spin-polarised, 5 steps): 12 s on 16 vCPUs (AMD EPYC).", "PBEsol single point with band energies (17 atoms, 6×6×6 k-mesh, bands at 35 k-points, spin-polarised): 14 s on 16 vCPUs (AMD EPYC).", "Together these used 64 vCPU-minutes."]}}